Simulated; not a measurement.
{"formula": "HfTi5Zn6", "space_group": "Immm", "property": "Bader charges", "method": {"name": "r²SCAN, with Bader's analysis of the density", "program": "our DFT code", "known_error": "In our tests on over 100 crystals, our DFT code's and VASP's mean charges of an element differed by 0.01 e in the median, and by about 0.3 e at most, in perchlorates, where our DFT code's match a calculation with all the electrons."}, "notes": ["A Bader charge is not an oxidation state: in a salt it's usually smaller, and in an alloy it also counts how the atoms share the space.", "Our own script averages the atoms' charges, and gives any maximum of the density on a bond between two like atoms of a non-metal or metalloid to those atoms.", "Electrons between the atoms, as in an electride, count as an atom's unless the density has a maximum there.", "The values leave out spin–orbit coupling."], "caution": "The crystal's structure or ground state is in some doubt; see the notes after the results.", "structure": {"cell": {"a": 4.455, "b": 6.326, "c": 13.343}, "sites": [["Hf", "2a", 0, 0, 0], ["Ti", "2d", 0.5, 0, 0.5], ["Ti", "4i", 0, 0, 0.3301], ["Ti", "4j", 0.5, 0, 0.1628], ["Zn", "4h", 0, 0.2325, 0.5], ["Zn", "8l", 0, 0.2586, 0.1698]], "relaxed_in": "r²SCAN", "starting_structure": "a calculated one from the Alexandria database"}, "values": {"mean_charges_e": {"Hf": 1.05, "Ti": 1.08, "Zn": -1.07}, "mean_basin_volumes_Å3": {"Hf": 16.2, "Ti": 12.2, "Zn": 18.5}}, "ground_state": {"method": "r²SCAN", "program": "our DFT code", "energy_above_hull_meV_per_atom": 35, "magnetic_order": "antiferromagnetic", "kind_of_order_is_decided_in_this_method": false}, "notes_on_the_results": {"notes": ["The remaining notes are on the crystal's structure and ground state.", "The magnetic order is undecided, since the lowest states are too close to rank with confidence. Only some starts reach its moments, and DFT often gives such a metal moments that the real one lacks, so this one's may not be real."]}, "run_times": {"this_property": ["Our DFT code, r²SCAN single point with Bader charges (12 atoms, 480 k-points, spin-polarised): 2.3 min on 16 vCPUs (AMD EPYC)."]}}